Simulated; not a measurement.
{"formula": "SmPdAs", "space_group": "P6_3mc", "property": "Bader charges", "method": {"name": "r²SCAN, with Bader's analysis of the density", "program": "our DFT code", "known_error": "In our tests on ten compounds of lanthanides with 4f in the core, our DFT code's charge on the lanthanide was 0.03 to 0.08 e higher than VASP's, and no other element's differed by more."}, "notes": ["A Bader charge is not an oxidation state: in a salt it's usually smaller, and in an alloy it also counts how the atoms share the space.", "Our own script averages the atoms' charges, and gives any maximum of the density on a bond between two like atoms of a non-metal or metalloid to those atoms.", "Electrons between the atoms, as in an electride, count as an atom's unless the density has a maximum there.", "The remaining notes are on the crystal's structure and ground state.", "Sm is calculated as trivalent, with its 4f electrons held in the core, so their moment and levels are left out. Its PAW file is pslibrary's, regenerated with an added f projector that was set by agreement with VASP."], "values": {"mean_charges_e": {"Sm": 1.69, "Pd": -0.72, "As": -0.97}, "mean_basin_volumes_Å3": {"Sm": 18.2, "Pd": 21.0, "As": 23.1}}, "structure": {"cell": {"a": 4.331, "c": 7.679}, "sites": [["Sm", "2a", 0, 0, 0], ["Pd", "2b", "1/3", "2/3", 0.2371], ["As", "2b", "1/3", "2/3", 0.7628]], "relaxed_in": "r²SCAN", "starting_structure": "a calculated one from the Materials Project"}, "ground_state": {"method": "r²SCAN", "program": "our DFT code", "energy_above_hull_meV_per_atom": 0, "magnetic_order_without_4f_moments": "none"}, "run_times": {"this_property": ["Our DFT code, r²SCAN single point with Bader charges (6 atoms, 1,008 k-points): 30 s on 4 vCPUs (AMD EPYC)."]}}